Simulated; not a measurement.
{"formula": "Sr2BrCl3", "space_group": "Amm2", "property": "electric field gradients and quadrupole couplings", "method": {"name": "r²SCAN+rVV10", "program": "dft", "known_error": "In our tests on 74 crystals, 83 quadrupole couplings of various elements lay typically 10% from the measured ones, and within 25% four times in five, though small ones can be far off."}, "notes": ["The gradients are for atoms at rest. Vzz is the tensor's principal value of largest size. A coupling is the size of eQVzz/h, for the isotope's tabulated quadrupole moment Q (Stone, IAEA, INDC(NDS)-0833, 2021). A site's number counts its element's sites in the structure's order.", "The remaining notes are on the crystal's structure and ground state.", "The gap of a halide in r²SCAN+rVV10 is typically 25 to 35% too narrow, by our tests."], "caution": "Some of these results are doubtful; see the notes after them.", "values": {"sites": {"Sr1": {"Vzz_1e21_V_per_m2": -2.82, "asymmetry": 0.83, "isotope": "87Sr", "quadrupole_coupling_size_MHz": 20.8, "highest_NQR_line_MHz": 3.26}, "Sr2": {"Vzz_1e21_V_per_m2": 2.34, "asymmetry": 0.01, "isotope": "87Sr", "quadrupole_coupling_size_MHz": 17.2, "highest_NQR_line_MHz": 2.87}, "Br": {"Vzz_1e21_V_per_m2": -7.29, "asymmetry": 0.66, "isotope": "79Br", "quadrupole_coupling_size_MHz": 54.4, "highest_NQR_line_MHz": 29.1}, "Cl1": {"Vzz_1e21_V_per_m2": -3.27, "asymmetry": 0.29, "Vzz_axis": "along b", "isotope": "35Cl", "quadrupole_coupling_size_MHz": 6.47, "highest_NQR_line_MHz": 3.28}, "Cl2": {"Vzz_1e21_V_per_m2": -3.32, "asymmetry": 0.15, "Vzz_axis": "at 88° to its shortest bond (to Sr)", "isotope": "35Cl", "quadrupole_coupling_size_MHz": 6.56, "highest_NQR_line_MHz": 3.29}}}, "structure": {"cell": {"a": 4.507, "b": 9.364, "c": 9.741}, "sites": [["Sr", "2a", 0, 0, 0], ["Sr", "2b", 0.5, 0, 0.4812], ["Br", "2a", 0, 0, 0.6898], ["Cl", "2a", 0, 0, 0.2958], ["Cl", "4e", 0.5, 0.1941, 0.9983]], "relaxed_in": "r²SCAN+rVV10", "starting_structure": "a calculated one from the Alexandria database"}, "ground_state": {"method": "r²SCAN+rVV10", "program": "dft", "energy_above_hull_meV_per_atom": 94, "magnetic_order": "none"}, "notes_on_the_results": {"notes": ["By Löwdin's projections, Cl1's p orbital along the axis of Vzz holds 1.87 electrons, and the two across it 1.82 each on average; Cl2's p orbital along the axis of Vzz holds 1.88 electrons, and the two across it 1.82 each on average. These counts move charge from anions to cations, so they compare only between sites with like neighbours, and to about 0.03 electron. In our tests an imbalance of under 0.2 electron followed the gradient poorly.", "Where the asymmetry is near 1, Vzz's sign and axis say little."]}, "run_times": {"this_property": ["r²SCAN+rVV10 single point with electric field gradients (6 atoms, 180 k-points): 20 s on 4 vCPUs (Intel Xeon).", "r²SCAN+rVV10 single point (6 atoms, 180 k-points): 23 s on 4 vCPUs (Intel Xeon).", "Together these used 2.9 vCPU-minutes."]}}